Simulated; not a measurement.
{"material": "amorphous SiO₂/largely crystalline HfO₂ with an oxide layer of 75% P and 25% La", "family": "dipole layers between amorphous silica and largely crystalline hafnia", "design": {"dopant": "La", "codopant": "P", "share": 75}, "added_cations_1e14_per_cm2": {"La": 1.81, "P": 5.44}, "method": "Learned potentials made this structure. NEP89 quenched the two films, and PET-MAD relaxed them, and then, with every mass set to 25 u, melted the middle of the stack at 5000 K, held it at 3200 K for 4.5 ps, cooled it to 1400 K in 9 ps and then to 100 K, and relaxed it. r²SCAN at 500 eV (PAW, Γ point, dipole correction) then relaxed it for up to 12 steps, towards 0.12 eV/Å. Atoms tagged 0 stayed where the potentials put them, and those tagged 2 moved as one body. The undoped stacks' and crystalline oxides' values were calculated beforehand in the DFT code, with the same PAW files. A threshold shift is the vacuum step of a blank, which is the same stack with a layer of HfO₂, less this stack's. In trials with P alone, no chain of bonds joined the silica to the hafnia in 3 of 16 cells. The shift of such a cell is that of two separate faces with the oxide between them, and not of a bonded gate stack.", "check_against_measurements": "This method missed its check: for six elements, differences between mean shifts were 0.32 V off, where 0.25 was allowed and predicting no change gives 0.44. That supports a large change's direction, and not its size. The other quantities are unchecked. No measured shift was compared for P.", "limits": "There is no silicon channel, gate metal or fixed charge, and the layer was put at the interface by hand. The potentials have no explicit long-range electrostatics. PET-MAD's energies favour large dipoles more than r²SCAN's do, so it probably exaggerates differences between layers. The slab's free faces can set its gap. The melt's height is fixed by an assumed volume for each oxide, which the added thickness mostly repeats.", "note": "This is one small glass. Its step scatters from glass to glass by 0.6 to 1.2 V, depending on the layer, so only the mean of many is a prediction. A state's shares are as the DFT code divides it among the atoms, and another division would give other shares.", "zero_of_the_shifts": "The blank only adds HfO₂ to HfO₂, which should shift nothing, yet its vacuum step lies 0.26 ± 0.05 V from that of the stack with no layer, for an unknown cause. So the zero of these shifts is unsure by about that much, and those from the blank were mostly more negative than the measured ones.", "threshold_shift_of_all_cells_V": {"mean": -0.51, "standard_error": 0.103, "cells": 127, "mean_from_the_stack_with_no_layer": -0.246}, "r2SCAN": {"vacuum_step_hafnia_less_silica_eV": -1.068, "slab_gap_eV": 3.923, "highest_filled_state_shares": {"O": 0.95, "Si": 0.0, "Hf": 0.05, "P": 0.0, "La": 0.0}, "lowest_empty_state_shares": {"O": 0.39, "Si": 0.0, "Hf": 0.6, "P": 0.0, "La": 0.0}, "threshold_shift_V": -0.077, "largest_force_left_eV_per_angstrom": 0.731, "dopants": {"La": {"effective_coordination_number": 4.82, "oxygen_bond_angstrom": 2.413, "share_of_its_oxygens_on_Si": 0.09, "share_of_its_oxygens_on_Hf": 0.55}, "P": {"effective_coordination_number": 3.94, "oxygen_bond_angstrom": 1.535, "share_of_its_oxygens_on_Si": 0.0, "share_of_its_oxygens_on_Hf": 0.73}}, "Si_O_Si_bridges": 46, "oxygens_on_one_Si": 4, "O_O_bonds": 0}, "structure_from_the_learned_potentials": {"cell_angstrom": [10.5, 10.5, 30.0], "elements": "O O O O O O O O O Si O O Si Si O Si Si Si O O O O O O O Si O O O O O Si O O O O O O O O O O Si Si Si O Si O O O Si O O O Si Si O O Si Si Si O Si O Si Si O O Si O Si Si O Hf O O Hf Hf Hf O O Hf Hf O O O O Hf O O O O Hf Hf Hf Hf Hf O O O O Hf Hf O O O Hf O Hf O O O Hf Hf O O Hf O O Hf O Hf O O O Hf Hf O O O O O O Hf O O O O O O O O O O O O P P O O O O O O P La O O O P O O P O La O O O P O", "tags": "01101110110101000101001000100111001000011100110111111101000100000100111121112212122111121122111111222112222212221121222222121221111122122212111111111111111111111111111111", "positions_angstrom": [[2.528, 2.356, 7.777], [2.507, 7.824, 11.17], [9.188, 0.157, 10.829], [9.384, 2.866, 5.504], [2.575, 2.302, 12.29], [0.823, 4.168, 11.581], [9.348, 5.814, 12.152], [5.701, 1.542, 8.162], [4.108, 1.811, 10.235], [1.515, 7.727, 9.912], [9.777, 0.232, 5.774], [0.696, 6.407, 10.292], [1.121, 2.605, 8.551], [9.211, 0.865, 12.314], [4.651, 5.591, 5.234], [5.046, 5.304, 8.389], [5.757, 1.38, 6.55], [9.661, 9.429, 9.86], [10.267, 6.33, 7.59], [5.432, 3.535, 15.837], [6.161, 8.542, 7.892], [0.676, 4.146, 8.394], [6.41, 9.696, 13.291], [8.3, 8.687, 6.222], [2.06, 7.514, 8.375], [2.782, 2.344, 6.158], [3.374, 10.325, 11.914], [6.246, 7.569, 5.449], [6.214, 5.723, 7.357], [9.055, 8.082, 10.602], [0.756, 9.156, 9.936], [10.316, 5.275, 11.014], [2.756, 3.814, 5.471], [6.211, 10.37, 6.075], [6.63, 2.239, 10.536], [10.495, 1.789, 7.71], [9.468, 9.701, 8.228], [2.093, 6.323, 6.065], [4.251, 1.66, 5.936], [4.203, 9.08, 9.738], [1.199, 2.077, 10.055], [4.752, 8.077, 12.248], [6.706, 8.83, 6.395], [8.045, 3.649, 6.091], [3.7, 8.869, 11.285], [5.139, 1.639, 12.662], [3.29, 5.213, 6.053], [7.394, 7.404, 12.551], [10.492, 1.836, 12.368], [5.045, 6.632, 9.363], [3.794, 1.383, 11.764], [5.35, 3.992, 9.251], [6.521, 8.722, 10.535], [9.971, 7.991, 13.158], [1.117, 7.121, 7.104], [6.536, 2.374, 12.139], [1.428, 1.684, 5.51], [7.371, 4.934, 5.262], [9.78, 4.975, 8.356], [1.147, 2.597, 11.588], [6.162, 5.963, 5.752], [6.855, 2.518, 6.114], [9.676, 9.382, 6.658], [8.59, 4.231, 7.531], [10.389, 1.69, 6.078], [5.525, 8.21, 9.332], [3.717, 4.89, 7.583], [0.492, 8.458, 6.412], [6.32, 8.548, 12.172], [9.237, 4.884, 9.86], [5.42, 2.4, 9.484], [8.95, 7.381, 12.096], [3.575, 9.28, 24.766], [9.911, 9.059, 14.782], [3.04, 2.633, 20.845], [0.159, 1.897, 18.672], [1.826, 2.879, 24.335], [1.826, 8.128, 24.333], [8.612, 3.335, 21.003], [7.078, 6.839, 24.702], [7.106, 2.198, 20.765], [3.575, 5.464, 23.235], [5.326, 8.127, 24.334], [4.675, 0.356, 20.559], [5.214, 5.428, 18.134], [6.406, 3.856, 12.754], [7.106, 9.709, 21.209], [0.08, 0.214, 23.234], [0.561, 5.694, 20.919], [9.316, 10.448, 13.607], [0.074, 4.03, 24.759], [5.325, 9.594, 22.946], [4.152, 3.803, 17.434], [5.237, 9.005, 20.739], [5.622, 4.656, 14.331], [1.25, 1.461, 20.411], [6.999, 6.091, 19.272], [2.466, 7.03, 18.732], [0.077, 6.84, 24.702], [3.577, 1.59, 24.708], [1.827, 4.343, 22.944], [8.969, 9.167, 20.472], [4.209, 7.201, 17.779], [8.828, 9.598, 22.942], [1.828, 1.617, 22.754], [8.829, 6.869, 22.747], [8.826, 2.877, 24.328], [0.077, 9.282, 24.759], [5.093, 2.207, 20.61], [7.073, 4.028, 24.755], [5.323, 1.615, 22.748], [7.077, 1.588, 24.698], [1.902, 7.403, 20.705], [2.004, 4.349, 20.527], [5.326, 6.866, 22.75], [9.547, 10.306, 16.45], [5.324, 2.878, 24.329], [8.825, 4.347, 22.94], [8.832, 1.618, 22.746], [0.076, 5.463, 23.233], [1.829, 6.865, 22.75], [7.076, 0.212, 23.233], [10.421, 0.248, 21.143], [3.576, 4.031, 24.761], [3.37, 8.357, 15.936], [7.075, 5.464, 23.233], [3.576, 0.213, 23.239], [0.235, 3.088, 20.98], [8.232, 7.481, 19.766], [5.049, 2.714, 18.749], [3.354, 5.617, 21.13], [3.899, 0.778, 16.839], [1.829, 9.592, 22.942], [8.827, 8.13, 24.33], [1.901, 9.799, 17.284], [3.576, 6.838, 24.705], [0.076, 1.589, 24.705], [5.324, 4.345, 22.939], [2.3, 4.236, 18.551], [7.077, 9.28, 24.758], [8.918, 3.747, 19.014], [2.74, 3.507, 15.811], [3.352, 5.74, 16.427], [0.298, 8.389, 20.33], [8.63, 10.227, 18.779], [5.547, 7.484, 19.424], [8.44, 0.262, 17.362], [3.222, 10.466, 17.916], [6.873, 6.022, 15.011], [0.79, 7.87, 16.249], [4.149, 9.307, 18.368], [7.893, 1.73, 12.648], [8.499, 1.862, 17.449], [1.3, 5.443, 15.037], [9.645, 2.81, 17.996], [5.449, 9.994, 15.302], [7.819, 6.233, 17.331], [5.959, 7.781, 16.483], [8.297, 7.98, 15.581], [2.688, 4.908, 15.206], [7.053, 0.017, 16.811], [1.464, 9.642, 14.779], [7.268, 7.006, 16.123], [7.333, 4.981, 20.941], [0.77, 5.707, 17.395], [3.668, 5.094, 14.022], [3.404, 8.593, 21.235], [10.174, 3.675, 16.897], [1.928, 8.875, 16.003], [2.584, 0.686, 19.071]]}, "structure_after_r2SCAN": {"cell_angstrom": [10.5, 10.5, 30.0], "elements": "O O O O O O O O O Si O O Si Si O Si Si Si O O O O O O O Si O O O O O Si O O O O O O O O O O Si Si Si O Si O O O Si O O O Si Si O O Si Si Si O Si O Si Si O O Si O Si Si O Hf O O Hf Hf Hf O O Hf Hf O O O O Hf O O O O Hf Hf Hf Hf Hf O O O O Hf Hf O O O Hf O Hf O O O Hf Hf O O Hf O O Hf O Hf O O O Hf Hf O O O O O O Hf O O O O O O O O O O O O P P O O O O O O P La O O O P O O P O La O O O P O", "tags": "01101110110101000101001000100111001000011100110111111101000100000100111121112212122111121122111111222112222212221121222222121221111122122212111111111111111111111111111111", "positions_angstrom": [[2.528, 2.356, 7.777], [2.581, 8.045, 11.149], [9.27, 0.37, 10.734], [9.384, 2.866, 5.504], [2.62, 2.397, 12.278], [1.015, 4.329, 11.458], [9.481, 5.888, 12.204], [5.701, 1.542, 8.162], [4.225, 1.892, 10.274], [1.584, 7.869, 9.903], [9.777, 0.232, 5.774], [0.705, 6.614, 10.337], [1.121, 2.605, 8.551], [9.292, 1.023, 12.247], [4.651, 5.591, 5.234], [5.046, 5.304, 8.389], [5.757, 1.38, 6.55], [9.716, 9.554, 9.872], [10.267, 6.33, 7.59], [6.554, 4.452, 15.519], [6.161, 8.542, 7.892], [0.676, 4.146, 8.394], [6.837, 9.754, 12.842], [8.3, 8.687, 6.222], [2.06, 7.514, 8.375], [2.782, 2.344, 6.158], [3.58, 10.482, 11.959], [6.246, 7.569, 5.449], [6.214, 5.723, 7.357], [9.157, 8.306, 10.82], [0.814, 9.294, 9.874], [10.418, 5.398, 11.002], [2.756, 3.814, 5.471], [6.211, 10.37, 6.075], [6.769, 2.29, 10.506], [10.495, 1.789, 7.71], [9.468, 9.701, 8.228], [2.093, 6.323, 6.065], [4.251, 1.66, 5.936], [4.377, 9.219, 9.779], [1.254, 2.112, 10.06], [4.878, 8.193, 12.219], [6.706, 8.83, 6.395], [8.045, 3.649, 6.091], [3.828, 9.03, 11.309], [5.284, 1.931, 12.668], [3.29, 5.213, 6.053], [7.482, 7.263, 12.631], [10.422, 2.171, 12.278], [4.89, 6.643, 9.309], [3.916, 1.551, 11.824], [5.41, 4.014, 9.244], [6.685, 8.335, 10.424], [10.204, 8.054, 13.268], [1.117, 7.121, 7.104], [6.711, 2.568, 12.096], [1.428, 1.684, 5.51], [7.371, 4.934, 5.262], [9.78, 4.975, 8.356], [1.22, 2.74, 11.554], [6.162, 5.963, 5.752], [6.855, 2.518, 6.114], [9.676, 9.382, 6.658], [8.59, 4.231, 7.531], [10.389, 1.69, 6.078], [5.518, 8.154, 9.292], [3.717, 4.89, 7.583], [0.492, 8.458, 6.412], [6.475, 8.442, 12.031], [9.306, 4.976, 9.885], [5.517, 2.428, 9.484], [9.135, 7.482, 12.246], [4.682, 10.079, 24.4], [10.752, 9.463, 14.587], [4.155, 3.411, 20.466], [1.204, 2.504, 18.267], [2.933, 3.678, 23.97], [2.934, 8.927, 23.968], [9.68, 4.05, 20.658], [8.185, 7.638, 24.337], [8.151, 2.965, 20.376], [4.682, 6.263, 22.87], [6.434, 8.926, 23.969], [5.441, 1.053, 20.468], [6.134, 6.125, 17.983], [6.93, 4.078, 12.536], [8.125, 10.689, 20.834], [1.187, 1.014, 22.869], [1.623, 6.43, 20.618], [9.652, 10.557, 13.451], [1.181, 4.829, 24.394], [6.432, 10.394, 22.58], [5.251, 4.517, 17.09], [6.279, 9.753, 20.489], [6.861, 5.415, 13.932], [2.363, 2.202, 19.974], [7.865, 6.878, 19.122], [3.434, 7.719, 18.381], [1.184, 7.64, 24.336], [4.685, 2.389, 24.342], [2.934, 5.143, 22.578], [9.983, 9.961, 20.169], [5.186, 7.925, 17.466], [9.936, 10.398, 22.576], [2.936, 2.416, 22.388], [9.937, 7.668, 22.382], [9.933, 3.676, 23.963], [1.184, 10.081, 24.394], [6.123, 2.847, 20.233], [8.181, 4.827, 24.39], [6.43, 2.415, 22.382], [8.185, 2.388, 24.333], [2.906, 8.143, 20.333], [3.092, 5.104, 20.182], [6.433, 7.666, 22.385], [10.551, 10.946, 16.025], [6.432, 3.677, 23.964], [9.933, 5.146, 22.575], [9.939, 2.418, 22.38], [1.183, 6.262, 22.868], [2.936, 7.665, 22.385], [8.184, 1.011, 22.868], [11.539, 1.027, 20.772], [4.684, 4.83, 24.396], [4.322, 9.045, 15.503], [8.182, 6.263, 22.868], [4.684, 1.012, 22.874], [1.346, 3.807, 20.554], [9.019, 8.33, 19.672], [6.015, 3.254, 18.338], [4.443, 6.367, 20.771], [4.916, 1.439, 16.223], [2.936, 10.391, 22.576], [9.935, 8.93, 23.965], [2.874, 10.572, 16.772], [4.683, 7.638, 24.34], [1.184, 2.388, 24.34], [6.431, 5.144, 22.574], [3.357, 4.896, 18.198], [8.184, 10.079, 24.393], [9.985, 4.328, 18.666], [3.871, 4.268, 15.422], [4.387, 6.479, 16.125], [1.263, 9.105, 20.035], [9.712, 10.856, 18.39], [6.452, 8.304, 19.081], [9.466, 0.886, 16.983], [4.227, 11.222, 17.361], [8.35, 6.462, 14.902], [1.798, 8.495, 16.0], [5.125, 10.069, 17.867], [7.898, 1.701, 12.767], [9.514, 2.484, 17.066], [2.492, 6.185, 14.557], [10.672, 3.416, 17.621], [6.469, 10.655, 14.915], [8.759, 6.745, 17.321], [6.975, 8.191, 16.118], [9.418, 8.546, 15.806], [3.872, 5.682, 14.834], [8.073, 0.606, 16.466], [2.276, 10.126, 14.323], [8.358, 7.475, 16.029], [8.404, 5.705, 20.666], [1.878, 6.242, 16.943], [4.919, 5.91, 13.735], [4.461, 9.24, 20.85], [11.18, 4.28, 16.508], [2.873, 9.523, 15.587], [3.683, 1.54, 18.492]]}, "run_times": ["melt and quench of 2 cells with the learned potential PET-MAD, 64 runs (170 atoms): 2,454 to 5,757 s each on 4 vCPUs (AMD EPYC, Intel Xeon).", "r²SCAN relaxation, 128 runs (170 atoms): 108 to 1,222 s each on 16 vCPUs (AMD EPYC, Intel Xeon).", "HSE06 single point, 4 runs (170 atoms): 408 to 921 s each on 16 vCPUs (AMD EPYC, Intel Xeon)."]}